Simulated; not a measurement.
{"formula": "CuHgPaTe3", "space_group": "P2_1/m", "property": "effective masses", "method": {"name": "r²SCAN+rVV10 without spin–orbit coupling or phonons, as the bare bands' conductivity masses, averaged over each edge's carriers at 300 K", "program": "The DFT code and BoltzTraP2 26.3.1"}, "notes": ["A carrier's mass is the harmonic mean over directions.", "The distance to the next band is the least at one k-point, among the states within 0.1 eV of the edge.", "In reality an actinide's 5f bands are much changed by spin–orbit coupling and by correlation, which are left out, so the figures for any edge that is made of them are only a rough guide.", "Coordinates of k are in the reciprocal axes of the conventional cell.", "The remaining notes are on the crystal's structure and ground state.", "Few compounds of Pa have been made, so a missing competing phase is likelier than usual.", "The ground state's two gaps alone don't show whether spin–orbit coupling has inverted the bands.", "r²SCAN+rVV10 puts Cu's and Ag's filled d levels too high, so such a compound's gap is typically 0.6 to 1.1 eV too narrow, and can close.", "With spin–orbit coupling a gap in r²SCAN+rVV10 is usually too narrow, unless the bands are inverted, so it needn't be nearer the real one than the gap without."], "caution": "Some of these results are doubtful; see the notes after them.", "values": {"electron_mass_mₑ": 9.6, "electron_masses_by_direction_mₑ": {"along b": 4.0, "at 6° from the normal to the bc plane": 26, "at 6° from c": 41}, "electron_density_of_states_mass_mₑ": 14, "effective_density_of_conduction_states_at_300_K_per_cm3": 1.4e+21, "conduction_bottom_at": "near k = (0.26, 0, −0.35)", "distance_to_the_next_conduction_band_eV": 0.0, "hole_mass_mₑ": 1.9, "hole_masses_by_direction_mₑ": {"along b": 0.77, "at 18° from the normal to the bc plane": 7.0, "at 18° from c": 8.0}, "hole_density_of_states_mass_mₑ": 5.9, "effective_density_of_valence_states_at_300_K_per_cm3": 3.6e+20, "valence_top_at": "Γ", "distance_to_the_next_valence_band_eV": 0.03}, "structure": {"cell": {"a": 9.818, "b": 4.206, "c": 10.073, "beta": 111.5}, "sites": [["Cu", "2e", 0.0901, 0.25, 0.109], ["Hg", "2e", 0.2178, 0.25, 0.7534], ["Pa", "2e", 0.69, 0.25, 0.665], ["Te", "2e", 0.1116, 0.25, 0.375], ["Te", "2e", 0.5382, 0.25, 0.3369], ["Te", "2e", 0.8026, 0.25, 0.9757]], "relaxed_in": "r²SCAN+rVV10", "starting_structure": "a calculated one from the Alexandria database"}, "ground_state": {"method": "r²SCAN+rVV10", "program": "dft", "energy_above_hull_meV_per_atom": 76, "magnetic_order": "none"}, "notes_on_the_results": {"notes": ["The valence band comes within 0.02 eV of its top at a point near k = (0.26, 0, −0.35) too.", "HSE06 puts the valence top near k = (0.33, 0.13, 0.25), so the holes' masses may differ from these.", "Spin–orbit coupling may invert these bands, which would make these masses false.", "With spin–orbit coupling the valence top is at the zone-boundary point k = (0, 0, 0.5), so the holes' masses may differ from these.", "The gap of these bands, 0.40 eV, is well under HSE06's with spin–orbit coupling, 0.69, so their edges may be other states than the real ones, or have other shapes."], "on_the_method": {"known_error": "We have no test on bands as narrow as its electrons', whose masses depend strongly on the functional, and whose real carriers often hop as small polarons."}}, "run_times": {"this_property": ["r²SCAN+rVV10 single point with band energies, 6 runs (12 atoms, 60 k-points): from 22 s (bands at 46 k-points) to 49 s (bands at 282 k-points) on 16 vCPUs (Intel Xeon), summing to 3.9 min.", "r²SCAN+rVV10 single point with band energies (12 atoms, 60 k-points, bands at 2 k-points): 30 s on 4 vCPUs (Intel Xeon).", "BoltzTraP2, band interpolation and Boltzmann transport (12 atoms, 14 bands, 808 irreducible k-points): 32 s on 4 vCPUs (AMD EPYC).", "Together these used 66 vCPU-minutes."]}}